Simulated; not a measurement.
{"series": "Monolayers with Ni on the site of an anion", "what_changes": "the host", "about": "These values are gathered from the members' own records, and the series may have further members that aren't given here. A pair of members is compared in the methods that have both. The methods disagree on it if two put it in opposite orders, each by more than any stated margin, and it's otherwise too close to tell if one is within that margin. Signs are counted likewise. A percentage is null where the mean size is within the margin. Agreement between methods doesn't show that they're right.", "quantities": [{"quantity": "the neutral defect's formation energy, with every element from its own phase, in eV", "methods_and_checks": ["Plane-wave DFT, of single defects or pairs in free-standing monolayers, in cells of 72 to 252 sites at Γ, with no spin–orbit coupling. Each charge's lowest shape and spin was searched for, and charged cells are corrected to a lone defect. HSE06, r²SCAN+rVV10 and rev-vdW-DF2 are relaxed on their own lattices. The screened hybrid, whose exact exchange follows the sheet's screening, is a single point on HSE06's structure. X_Y is X on a site of Y, v a vacancy, ad an adatom and i an interstitial. The levels missed their lab check, by about 15% of the gap against 12 that were measured on substrates, and ordered those no better than chance. HSE06's type of doping was right in 24 of 26 cases. No formation energy was checked against a measurement."], "members": [{"member": "Ni_S in MoS₂", "note": "Its reservoir is a metal that HSE06 suits poorly.", "HSE06": 3.2, "r²SCAN+rVV10": 3.62, "rev-vdW-DF2": 3.32}, {"member": "Ni_S in WS₂", "note": "Its reservoir is a metal that HSE06 suits poorly.", "HSE06": 3.41, "r²SCAN+rVV10": 3.7, "rev-vdW-DF2": 3.39}, {"member": "Ni_Se in WSe₂", "note": "Its reservoir is a metal that HSE06 suits poorly.", "HSE06": 3.21, "r²SCAN+rVV10": 3.41, "rev-vdW-DF2": 3.02}, {"member": "Ni_Se in MoSe₂", "note": "Its reservoir is a metal that HSE06 suits poorly.", "HSE06": 3.09, "r²SCAN+rVV10": 3.46, "rev-vdW-DF2": 3.07}, {"member": "Ni_Te in MoTe₂", "note": "Its reservoir is a metal that HSE06 suits poorly.", "HSE06": 2.69, "r²SCAN+rVV10": 3.04, "rev-vdW-DF2": 2.64}, {"member": "Ni_N in h-BN", "note": "Its reservoir is a metal that HSE06 suits poorly.", "HSE06": 7.65, "r²SCAN+rVV10": 7.92, "rev-vdW-DF2": 7.45}, {"member": "Ni_Se in InSe", "note": "Its reservoir is a metal that HSE06 suits poorly. At the charge 0 the same atoms were 0.1 eV lower as another defect, in r²SCAN+rVV10, which isn't counted.", "HSE06": 3.48, "r²SCAN+rVV10": 3.74, "rev-vdW-DF2": 3.14}, {"member": "Ni_S in HfS₂", "note": "Its reservoir is a metal that HSE06 suits poorly.", "HSE06": 4.11, "r²SCAN+rVV10": 4.29, "rev-vdW-DF2": 3.64}, {"member": "Ni_S in ZrS₂", "note": "Its reservoir is a metal that HSE06 suits poorly. At the charge 0 the same atoms were 0.1 eV lower as another defect, in HSE06, which isn't counted.", "HSE06": 4.08, "r²SCAN+rVV10": 4.27, "rev-vdW-DF2": 3.62}, {"member": "Ni_Se in HfSe₂", "note": "Its reservoir is a metal that HSE06 suits poorly. The defect overlaps its images, so this value depends on the cell's size. In r²SCAN+rVV10 it moves by +0.16 eV from Γ to the zone's boundary.", "HSE06": 3.72, "r²SCAN+rVV10": 3.82, "rev-vdW-DF2": 3.1}, {"member": "Ni_Se in PtSe₂", "note": "Its reservoir is a metal that HSE06 suits poorly. The defect overlaps its images, so this value depends on the cell's size. In r²SCAN+rVV10 it moves by +0.19 eV from Γ to the zone's boundary.", "HSE06": 1.81, "r²SCAN+rVV10": 2.21, "rev-vdW-DF2": 1.95}, {"member": "Ni_S in PtS₂", "note": "Its reservoir is a metal that HSE06 suits poorly.", "HSE06": 1.87, "r²SCAN+rVV10": 2.27, "rev-vdW-DF2": 2.06}, {"member": "Ni_S in SnS₂", "note": "Its reservoir is a metal that HSE06 suits poorly. At the charge 0 the same atoms were 1.1 eV lower as another defect, in HSE06, which isn't counted.", "HSE06": 2.51, "r²SCAN+rVV10": 2.85, "rev-vdW-DF2": 2.26}, {"member": "Ni_Se in SnSe₂", "note": "Its reservoir is a metal that HSE06 suits poorly. A carrier spreads over the cell, so this value depends on the cell's size. In r²SCAN+rVV10 it moves by +0.08 eV from Γ to the zone's boundary. At the charge 0, r²SCAN+rVV10 has another shape or spin than HSE06, and rev-vdW-DF2 starts from that. At the charge 0 the same atoms were 1.4 eV lower as another defect, in HSE06, which isn't counted.", "HSE06": 2.12, "r²SCAN+rVV10": 2.5, "rev-vdW-DF2": 1.85}, {"member": "Ni_Se in PdSe₂", "note": "Its reservoir is a metal that HSE06 suits poorly. At the charge 0, r²SCAN+rVV10 has another shape or spin than HSE06, and rev-vdW-DF2 starts from that.", "HSE06": 2.5, "r²SCAN+rVV10": 2.73, "rev-vdW-DF2": 2.43}, {"member": "Ni_Se in GaSe", "note": "Its reservoir is a metal that HSE06 suits poorly. At the charge 0 the same atoms were 1.0 eV lower as another defect, in HSE06, which isn't counted.", "HSE06": 3.3, "r²SCAN+rVV10": 3.49, "rev-vdW-DF2": 2.92}, {"member": "Ni_S in GaS", "note": "Its reservoir is a metal that HSE06 suits poorly. At the charge 0 the same atoms were 1.1 eV lower as another defect, in HSE06, which isn't counted.", "HSE06": 3.44, "r²SCAN+rVV10": 3.73, "rev-vdW-DF2": 3.2}], "agreement": {"margin": 0.1, "all methods": {"on_each_member's_sign": {"agree": 17, "disagree": 0}, "on_each_pair's_order": {"agree": 113, "disagree": 7, "too_close_to_tell": 16}}, "r²SCAN+rVV10 against HSE06": {"on_each_member's_sign": {"agree": 17, "disagree": 0}, "on_each_pair's_order": {"agree": 122, "disagree": 0, "too_close_to_tell": 14}, "mean_difference": 0.286, "mean_absolute_difference_as_percent_of_the_mean_size": 8.6, "mean_absolute_difference_in_changes_between_members_as_percent_of_their_mean_size": 8.6}, "rev-vdW-DF2 against HSE06": {"on_each_member's_sign": {"agree": 17, "disagree": 0}, "on_each_pair's_order": {"agree": 113, "disagree": 6, "too_close_to_tell": 17}, "mean_difference": -0.184, "mean_absolute_difference_as_percent_of_the_mean_size": 7.2, "mean_absolute_difference_in_changes_between_members_as_percent_of_their_mean_size": 21.1}}}, {"quantity": "the (+1/0) level, in eV above the middle of each method's own gap", "methods_and_checks": ["Plane-wave DFT, of single defects or pairs in free-standing monolayers, in cells of 72 to 252 sites at Γ, with no spin–orbit coupling. Each charge's lowest shape and spin was searched for, and charged cells are corrected to a lone defect. HSE06, r²SCAN+rVV10 and rev-vdW-DF2 are relaxed on their own lattices. The screened hybrid, whose exact exchange follows the sheet's screening, is a single point on HSE06's structure. X_Y is X on a site of Y, v a vacancy, ad an adatom and i an interstitial. The levels missed their lab check, by about 15% of the gap against 12 that were measured on substrates, and ordered those no better than chance. HSE06's type of doping was right in 24 of 26 cases. No formation energy was checked against a measurement."], "members": [{"member": "Ni_S in MoS₂", "note": "HSE06's gap is 2.22 eV.", "HSE06": -0.6, "screened hybrid": -0.88, "r²SCAN+rVV10": -1.08, "rev-vdW-DF2": -1.13}, {"member": "Ni_S in WS₂", "note": "HSE06's gap is 2.36 eV.", "HSE06": -0.79, "screened hybrid": -1.16, "r²SCAN+rVV10": -1.27}, {"member": "Ni_Se in WSe₂", "note": "HSE06's gap is 2.08 eV.", "HSE06": -0.79, "screened hybrid": -1.17}, {"member": "Ni_Se in MoSe₂", "note": "HSE06's gap is 1.98 eV.", "HSE06": -0.63, "screened hybrid": -0.9, "r²SCAN+rVV10": -1.0}, {"member": "Ni_Te in MoTe₂", "note": "HSE06's gap is 1.57 eV.", "HSE06": -0.52, "screened hybrid": -0.72, "r²SCAN+rVV10": -0.72, "rev-vdW-DF2": -0.74}, {"member": "Ni_N in h-BN", "note": "HSE06's gap is 5.67 eV.", "HSE06": -0.64, "screened hybrid": -0.5, "r²SCAN+rVV10": -1.04, "rev-vdW-DF2": -0.82}, {"member": "Ni_Se in InSe", "note": "HSE06's gap is 2.27 eV. At the charge +1 the same atoms were 0.3 eV lower as another defect, in r²SCAN+rVV10, which isn't counted. At the charge 0 the same atoms were 0.1 eV lower as another defect, in r²SCAN+rVV10, which isn't counted.", "HSE06": -0.39, "screened hybrid": -0.57, "r²SCAN+rVV10": -1.08, "rev-vdW-DF2": -0.95}, {"member": "Ni_S in HfS₂", "note": "HSE06's gap is 2.18 eV. At the charge +1 the same atoms were 0.4 eV lower as another defect, in r²SCAN+rVV10's rough search, which isn't counted.", "HSE06": 0.49, "screened hybrid": 0.11}, {"member": "Ni_S in ZrS₂", "note": "HSE06's gap is 2.05 eV. At the charge +1 the same atoms were 0.8 eV lower as another defect, in r²SCAN+rVV10's rough search, which isn't counted. At the charge 0 the same atoms were 0.1 eV lower as another defect, in HSE06, which isn't counted.", "HSE06": 0.7, "screened hybrid": 0.23}, {"member": "Ni_Se in HfSe₂", "note": "HSE06's gap is 1.36 eV. At the charge +1 the same atoms were 1.1 eV lower as another defect, in r²SCAN+rVV10's rough search, which isn't counted.", "HSE06": 0.18, "screened hybrid": -0.33, "r²SCAN+rVV10": -0.7}, {"member": "Ni_Se in PtSe₂", "note": "HSE06's gap is 1.98 eV.", "HSE06": -0.73, "screened hybrid": -0.87, "r²SCAN+rVV10": -0.92, "rev-vdW-DF2": -0.92}, {"member": "Ni_S in PtS₂", "note": "HSE06's gap is 2.69 eV.", "HSE06": -0.77, "screened hybrid": -0.99, "r²SCAN+rVV10": -1.1, "rev-vdW-DF2": -1.08}, {"member": "Ni_S in SnS₂", "note": "HSE06's gap is 2.52 eV. At the charge +1 the same atoms were 0.4 eV lower as another defect, in r²SCAN+rVV10's rough search, which isn't counted. At the charge 0 the same atoms were 1.1 eV lower as another defect, in HSE06, which isn't counted."}, {"member": "Ni_Se in SnSe₂", "note": "HSE06's gap is 1.52 eV. A carrier spreads over the cell, so this is a shallow, band-like level whose depth is mostly set by the cell's size, above all in the screened hybrid. In r²SCAN+rVV10 it moves by +0.01 eV from Γ to the zone's boundary. At the charge 0, r²SCAN+rVV10 has another shape or spin than HSE06, and rev-vdW-DF2 starts from that. At the charge +1 the same atoms were 0.8 eV lower as another defect, in HSE06, which isn't counted. At the charge 0 the same atoms were 1.4 eV lower as another defect, in HSE06, which isn't counted.", "HSE06": 0.41, "screened hybrid": 0.44, "r²SCAN+rVV10": -0.04}, {"member": "Ni_Se in PdSe₂", "note": "HSE06's gap is 2.21 eV. At the charge 0, r²SCAN+rVV10 has another shape or spin than HSE06, and rev-vdW-DF2 starts from that.", "HSE06": -0.83, "screened hybrid": -1.02, "r²SCAN+rVV10": -1.02, "rev-vdW-DF2": -1.04}, {"member": "Ni_Se in GaSe", "note": "HSE06's gap is 2.85 eV. At the charge +1 the same atoms were 1.8 eV lower as another defect, in r²SCAN+rVV10's rough search, which isn't counted. At the charge 0 the same atoms were 1.0 eV lower as another defect, in HSE06, which isn't counted.", "HSE06": -0.97, "screened hybrid": -1.16, "r²SCAN+rVV10": -1.54, "rev-vdW-DF2": -1.19}, {"member": "Ni_S in GaS", "note": "HSE06's gap is 3.24 eV. At the charge +1 the same atoms were 2.0 eV lower as another defect, in r²SCAN+rVV10's rough search, which isn't counted. At the charge 0 the same atoms were 1.1 eV lower as another defect, in HSE06, which isn't counted.", "HSE06": -1.06, "screened hybrid": -1.22, "r²SCAN+rVV10": -1.62, "rev-vdW-DF2": -1.48}]}, {"quantity": "the (0/-1) level, in eV above the middle of each method's own gap", "methods_and_checks": ["Plane-wave DFT, of single defects or pairs in free-standing monolayers, in cells of 72 to 252 sites at Γ, with no spin–orbit coupling. Each charge's lowest shape and spin was searched for, and charged cells are corrected to a lone defect. HSE06, r²SCAN+rVV10 and rev-vdW-DF2 are relaxed on their own lattices. The screened hybrid, whose exact exchange follows the sheet's screening, is a single point on HSE06's structure. X_Y is X on a site of Y, v a vacancy, ad an adatom and i an interstitial. The levels missed their lab check, by about 15% of the gap against 12 that were measured on substrates, and ordered those no better than chance. HSE06's type of doping was right in 24 of 26 cases. No formation energy was checked against a measurement."], "members": [{"member": "Ni_S in MoS₂", "note": "HSE06's gap is 2.22 eV.", "HSE06": 0.84, "screened hybrid": 0.88, "r²SCAN+rVV10": 0.86, "rev-vdW-DF2": 0.89}, {"member": "Ni_S in WS₂", "note": "HSE06's gap is 2.36 eV.", "HSE06": 0.9, "screened hybrid": 0.97, "r²SCAN+rVV10": 0.96, "rev-vdW-DF2": 0.95}, {"member": "Ni_Se in WSe₂", "note": "HSE06's gap is 2.08 eV.", "HSE06": 0.68, "screened hybrid": 0.76, "r²SCAN+rVV10": 0.75, "rev-vdW-DF2": 0.76}, {"member": "Ni_Se in MoSe₂", "note": "HSE06's gap is 1.98 eV. At the charge -1, r²SCAN+rVV10 has another shape or spin than HSE06, and rev-vdW-DF2 starts from that.", "HSE06": 0.63, "screened hybrid": 0.99, "r²SCAN+rVV10": 0.67, "rev-vdW-DF2": 0.7}, {"member": "Ni_Te in MoTe₂", "note": "HSE06's gap is 1.57 eV. At the charge -1, r²SCAN+rVV10 has another shape or spin than HSE06, and rev-vdW-DF2 starts from that.", "HSE06": 0.28, "screened hybrid": 0.6, "r²SCAN+rVV10": 0.39, "rev-vdW-DF2": 0.47}, {"member": "Ni_N in h-BN", "note": "HSE06's gap is 5.67 eV.", "HSE06": 2.1, "screened hybrid": 2.44, "r²SCAN+rVV10": 1.87, "rev-vdW-DF2": 1.8}, {"member": "Ni_Se in InSe", "note": "HSE06's gap is 2.27 eV. At the charge 0 the same atoms were 0.1 eV lower as another defect, in r²SCAN+rVV10, which isn't counted. At the charge -1 the same atoms were 1.0 eV lower as another defect, in r²SCAN+rVV10's rough search, which isn't counted.", "HSE06": 0.88, "screened hybrid": 0.89, "r²SCAN+rVV10": 1.01, "rev-vdW-DF2": 1.12}, {"member": "Ni_S in HfS₂", "note": "No such level was found in or near the gap."}, {"member": "Ni_S in ZrS₂", "note": "No such level was found in or near the gap."}, {"member": "Ni_Se in HfSe₂", "note": "No such level was found in or near the gap."}, {"member": "Ni_Se in PtSe₂", "note": "HSE06's gap is 1.98 eV.", "HSE06": 0.63, "screened hybrid": 0.75, "r²SCAN+rVV10": 0.81, "rev-vdW-DF2": 0.95}, {"member": "Ni_S in PtS₂", "note": "HSE06's gap is 2.69 eV.", "HSE06": 0.83, "screened hybrid": 0.89, "r²SCAN+rVV10": 1.0, "rev-vdW-DF2": 1.11}, {"member": "Ni_S in SnS₂", "note": "HSE06's gap is 2.52 eV. At the charge 0 the same atoms were 1.1 eV lower as another defect, in HSE06, which isn't counted.", "HSE06": 0.88, "screened hybrid": 0.92, "r²SCAN+rVV10": 1.05, "rev-vdW-DF2": 0.94}, {"member": "Ni_Se in SnSe₂", "note": "HSE06's gap is 1.52 eV. A carrier spreads over the cell at one of the two charges, so this value depends on the cell's size. In r²SCAN+rVV10 it moves by +0.08 eV from Γ to the zone's boundary. At the charge 0, r²SCAN+rVV10 has another shape or spin than HSE06, and rev-vdW-DF2 starts from that. At the charge 0 the same atoms were 1.4 eV lower as another defect, in HSE06, which isn't counted.", "HSE06": 0.66, "screened hybrid": 0.51, "r²SCAN+rVV10": 0.75}, {"member": "Ni_Se in PdSe₂", "note": "HSE06's gap is 2.21 eV. At the charge 0, r²SCAN+rVV10 has another shape or spin than HSE06, and rev-vdW-DF2 starts from that.", "HSE06": 0.31, "screened hybrid": 0.36, "r²SCAN+rVV10": 0.46, "rev-vdW-DF2": 0.62}, {"member": "Ni_Se in GaSe", "note": "HSE06's gap is 2.85 eV. At the charge 0 the same atoms were 1.0 eV lower as another defect, in HSE06, which isn't counted. At the charge -1 the same atoms were 0.6 eV lower as another defect, in r²SCAN+rVV10's rough search, which isn't counted.", "HSE06": 0.84, "screened hybrid": 0.8, "r²SCAN+rVV10": 0.84, "rev-vdW-DF2": 1.03}, {"member": "Ni_S in GaS", "note": "HSE06's gap is 3.24 eV. At the charge 0 the same atoms were 1.1 eV lower as another defect, in HSE06, which isn't counted.", "HSE06": 1.07, "screened hybrid": 1.03, "r²SCAN+rVV10": 1.09, "rev-vdW-DF2": 1.08}], "agreement": {"margin": 0.1, "all methods": {"on_each_member's_sign": {"agree": 14, "disagree": 0}, "on_each_pair's_order": {"agree": 49, "disagree": 4, "too_close_to_tell": 38}}, "screened hybrid against HSE06": {"on_each_member's_sign": {"agree": 14, "disagree": 0}, "on_each_pair's_order": {"agree": 58, "disagree": 2, "too_close_to_tell": 31}, "mean_absolute_difference_as_percent_of_the_mean_size": 14.9, "mean_absolute_difference_in_changes_between_members_as_percent_of_their_mean_size": 40.0}, "r²SCAN+rVV10 against HSE06": {"on_each_member's_sign": {"agree": 14, "disagree": 0}, "on_each_pair's_order": {"agree": 62, "disagree": 0, "too_close_to_tell": 29}, "mean_difference": 0.07, "mean_absolute_difference_as_percent_of_the_mean_size": 12.5, "mean_absolute_difference_in_changes_between_members_as_percent_of_their_mean_size": 26.7}, "rev-vdW-DF2 against HSE06": {"on_each_member's_sign": {"agree": 13, "disagree": 0}, "on_each_pair's_order": {"agree": 51, "disagree": 0, "too_close_to_tell": 27}, "mean_difference": 0.119, "mean_absolute_difference_as_percent_of_the_mean_size": 19.8, "mean_absolute_difference_in_changes_between_members_as_percent_of_their_mean_size": 41.8}}}]}